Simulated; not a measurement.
{"formula": "PtCuAu3", "space_group": "C2/c", "property": "band gap", "method": {"name": "HSE06, without phonons or spin–orbit coupling", "program": "dft", "known_error": "In our tests HSE06 closed several narrow gaps, of up to 0.3 eV, and an optical one of 0.75 eV. A zero can also be false where the real crystal has a lower symmetry."}, "structure": {"cell": {"a": 4.81, "b": 14.45, "c": 4.825, "beta": 107.62}, "sites": [["Pt", "4e", 0, 0.1521, 0.25], ["Cu", "4e", 0, 0.3448, 0.25], ["Au", "4e", 0, 0.5536, 0.25], ["Au", "4e", 0, 0.7505, 0.25], ["Au", "4e", 0, 0.9469, 0.25]], "relaxed_in": "r²SCAN", "starting_structure": "a calculated one from the Alexandria database"}, "values": {"band_gap_eV": 0.0, "band_gap_with_spin_orbit_eV": null}, "ground_state": {"method": "r²SCAN", "program": "dft", "energy_above_hull_meV_per_atom": 64, "band_gap_eV": 0.0, "band_gap_with_spin_orbit_eV": 0.0, "magnetic_order": "none"}, "notes_on_the_results": {"notes": ["HSE06 with spin–orbit coupling wasn't run, since so plain a metal would have no gap with it either."]}, "run_times": {"this_property": ["HSE06 single point with band energies (10 atoms, 100 k-points, bands at 10 k-points): 67 s on 16 vCPUs (Intel Xeon)."]}}